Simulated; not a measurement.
{"formula": "Sr3UO6", "space_group": "P2_1/c", "property": "lattice thermal conductivity", "of": {"temperature_K": 600}, "method": {"name": "the phonons' Boltzmann equation by relaxation times, with three-phonon and isotope scattering, and wave-like tunnelling between branches, on forces from r²SCAN", "program": "The DFT code and phono3py 4.13, with our own scripts for the force constants", "known_error": "In our tests near 300 K, some in PBEsol, crystals that were too anharmonic for this method or had imaginary modes came out at 0.3 to 4 times the measured value."}, "notes": ["An element's sites are numbered in the order in which the structure lists them.", "Wavevectors q are in the reciprocal axes of the conventional cell.", "The vibrations are calculated without spin–orbit coupling, which can shift them with such heavy atoms.", "The remaining notes are on the crystal's structure and ground state.", "A real form can lie above another if it is made at high pressure or temperature. DFT can also misrank two forms, as r²SCAN puts rutile above anatase, and hcp Co above bcc.", "Where empty 5f levels set the gap, that in r²SCAN can be far narrower than a hybrid functional's, and we haven't tested it against measurement.", "With spin–orbit coupling a gap in r²SCAN is usually too narrow, so it needn't be nearer the real one than the gap without."], "caution": "Some of these results are doubtful; see the notes after them.", "structure": {"cell": {"a": 6.007, "b": 6.24, "c": 10.473, "beta": 124.58}, "sites": [["Sr", "2a", 0, 0, 0], ["Sr", "4e", 0.2284, 0.0508, 0.7437], ["U", "2d", 0.5, 0, 0.5], ["O", "4e", 0.1675, 0.1767, 0.4491], ["O", "4e", 0.2499, 0.7265, 0.4239], ["O", "4e", 0.3935, 0.0613, 0.275]], "relaxed_in": "r²SCAN", "starting_structure": "a calculated one from the Materials Project"}, "values": {"conductivity_W_per_m_K": null}, "ground_state": {"method": "r²SCAN", "program": "dft", "energy_above_hull_meV_per_atom": 6, "magnetic_order": "none"}, "notes_on_the_results": {"notes": ["The conductivity isn't settled, since the fitted force constants give imaginary phonons, among them one of 16i cm⁻¹ at q = (1/2, 0, 0) (in the Brillouin zone of P2_1/c), with 56% of its kinetic energy on Sr (33% on Sr2 and 23% on Sr1) and 44% on O (23% on O1 and 11% on O3), so the crystal may be unstable at 0 K in this method, though the error from the fit or the k-points can be as large in a soft mode.", "With the imaginary modes simply left out, phono3py gives 1.4 W/(m K) at 600 K, as a mean over directions. That is by relaxation times and tunnelling, and without four-phonon scattering. It may be far off, and counts as no value. In our test in DFT, five real crystals with modes of up to 110i cm⁻¹ came out at 0.3 to 1.9 times their measured conductivities.", "In its harmonic spectrum, by frozen waves, a mode at Γ or on the zone's boundary is too soft, beside the calculation's noise, to be sure of its frequency or that it's real.", "The remaining notes are on the crystal's structure and ground state.", "The crystal's relaxation began in space group P2_1 with 20 atoms in the primitive cell, and ended within 0.03 Å of the higher symmetry of space group P2_1/c.", "The crystal lies 6 meV per atom above another structure of this formula, one built by analogy with a form of Ca₃UO₆, in space group R-3."]}, "run_times": {"this_property": ["Drawing of randomly displaced supercells: 2 s on 4 vCPUs (Intel Xeon).", "r²SCAN single point, 52 runs: from 9 s to 37 s (both of those: 80 atoms, 4 k-points) on 16 vCPUs, summing to 15 min.", "r²SCAN single point, 22 runs: from 14 s to 43 s (both of those: 80 atoms, 2 k-points) on 4 vCPUs, summing to 11 min.", "r²SCAN DFPT permittivity and Born charges with their ground state (20 atoms, 60 k-points, 96-point k-mesh for the field's response in a reduced basis): 2.4 min on 16 vCPUs (AMD EPYC).", "phono3py, harmonic phonons, after a fit of force constants to given forces (20 atoms, 315 q-points): 2.1 min on 16 vCPUs (AMD EPYC).", "phono3py, phonon Boltzmann transport by relaxation times with three-phonon scattering, after a fit of force constants to given forces (20 atoms, 315 q-points): 4.1 min on 16 vCPUs (AMD EPYC).", "Together these used 7.1 vCPU-hours."]}}